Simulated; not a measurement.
{"formula": "KNO", "space_group": "C2/m", "property": "refractive index and optical absorption", "method": {"name": "r²SCAN by independent particles, moved to HSE06's gap, without excitons, local fields, phonons or spin–orbit coupling", "program": "dft", "known_error": "In our tests on 54 crystals with direct gaps over 1.2 eV, it missed the refractive index measured below the gap by 3% on average, while Abbe numbers were about a quarter too high, and absorption near the edge was often only half the measured."}, "notes": ["Local fields, which are strong in a molecule or a molecular ion, would lower the index most along its bonds, and can halve the birefringence.", "The onsets share the error of HSE06's gap. In our tests on 150 semiconductors to which it gave 1 to 4 eV, HSE06 missed the measured gap by 0.3 eV on average, and was up to about 1 eV too narrow in ionic ones.", "Coordinates of k are in the reciprocal axes of the conventional cell.", "The remaining notes are on the crystal's structure and ground state.", "The gap in r²SCAN is typically 20 to 30% too narrow, by our tests."], "structure": {"cell": {"a": 12.292, "b": 3.648, "c": 4.308, "beta": 104.1}, "sites": [["K", "4i", 0.1401, 0, 0.1716], ["N", "4i", 0.4708, 0, 0.3565], ["O", "4i", 0.3595, 0, 0.3351]], "relaxed_in": "r²SCAN", "starting_structure": "a calculated one from the Alexandria database"}, "values": {"refractive_index_at_long_wavelengths": 1.64, "electronic_permittivity": 2.72, "refractive_index_at_589_nm": 1.67, "refractive_index_at_589_nm_by_polarisation": {"along b": 1.48, "at 20° from c": 1.54, "at 34° from a": 1.99}, "birefringence_at_long_wavelengths": 0.447, "birefringence_at_589_nm": 0.516, "abbe_number": 25, "onset_of_direct_absorption_at_1_per_μm_eV": 4.11, "onset_above_band_gap_eV": 0.24, "onset_of_direct_absorption_at_10_per_μm_eV": 4.64, "direct_absorption_at_589_nm_per_μm": 0, "efficiency_of_an_ideal_solar_cell_0.5_μm_thick_by_direct_absorption_percent": 0.0}, "ground_state": {"method": "r²SCAN", "program": "dft", "energy_above_hull_meV_per_atom": 22, "magnetic_order": "none"}, "notes_on_the_results": {"notes": ["Every transition is moved up by 1.27 eV, which makes the least direct gap 4.07 eV, as in HSE06. The band gap in HSE06 is 3.87 eV, and without phonons nothing is absorbed between the two.", "The transition across r²SCAN's least direct gap, at a point near k = (0.99, 0.46, −0.5), is weak: its Kane energy 2|p|²/m is 0.13 eV, as a mean over polarisations. No transition at that point up to 3.0 eV higher has a mean Kane energy of 1 eV.", "Some polarisation reaches 1 per μm at 4.07 eV, and at 5.03 eV all of them do, a spread of 0.96 eV. The first polarisation lies at 29° from a and the last at 25° from c, 80° apart.", "Up to 11 eV, the mean ε₂, smoothed by 0.1 eV, has a peak of 6.5 at 5.0 eV.", "The mean indices, the absorption, its onsets and the efficiency are from n and k averaged over the three principal polarisations, whose permittivities are the eigenvalues of the complex tensor. The electronic permittivity is the mean of those eigenvalues in the static limit, and so needn't be the mean index squared.", "At photon energies where a polarisation has a negative ε₁ and an ε₂ under 0.05, it reflects light and hardly absorbs it, so its k counts as zero in the absorption, the onsets and the efficiency.", "The remaining notes are on the crystal's structure and ground state.", "The crystal lies 22 meV per atom above another structure of this formula, one built by analogy with a form of NaNO, in space group P2_1/c."]}, "run_times": {"this_property": ["HSE06 single point with band energies (6 atoms, 120 k-points, bands at 4 k-points): 10 s on 16 vCPUs (Intel Xeon).", "r²SCAN single point with independent-particle optics (6 atoms, 200 k-points, 100-point k-mesh for the optics, 41 bands, k·p interpolation between the k-points): 18 s on 4 vCPUs (Intel Xeon).", "r²SCAN single point with independent-particle optics (6 atoms, 200 k-points, 1 k-point for the optics, 11 empty bands): 7 s on 4 vCPUs (Intel Xeon).", "Together these used 4.3 vCPU-minutes."]}}